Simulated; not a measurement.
{"formula": "ScPuCl5", "space_group": "C2/c", "property": "refractive index and optical absorption", "method": {"name": "r²SCAN+rVV10 by independent particles, moved to HSE06's gap, without excitons, local fields, phonons or spin–orbit coupling", "program": "dft", "known_error": "In our test on PbTe, whose gap spin–orbit coupling nearly closes, this method falsely made it a solar cell of 28% efficiency."}, "notes": ["Spin–orbit coupling, which is left out, splits a partly filled f shell, and may change the gap and this spectrum markedly.", "The onsets share the error of HSE06's gap. We have no test on such magnets, and in our tests on four magnetic dioxides of actinides HSE06 missed the measured gap by 0.3 eV on average.", "Coordinates of k are in the reciprocal axes of the conventional cell.", "The remaining notes are on the crystal's structure and ground state.", "A partly filled 5f shell has several states in r²SCAN, and a calculation can end in one that is up to 0.1 eV per atom above the lowest, with another gap and another ranking of the magnetic orders.", "r²SCAN puts the filled 5f levels of plutonium too high and the empty ones too low, so the real gap may be much wider than r²SCAN's, as it was by 1.5 to 2 eV in our tests of three dioxides.", "The ground state's two gaps alone don't show whether spin–orbit coupling has inverted the bands.", "With spin–orbit coupling a gap in r²SCAN+rVV10 is usually too narrow, unless the bands are inverted, so it needn't be nearer the real one than the gap without.", "r²SCAN+rVV10 can choose the wrong magnetic order, or give one to a crystal that really has none."], "caution": "Some of these results are doubtful; see the notes after them.", "values": {"refractive_index_at_long_wavelengths": 2.74, "electronic_permittivity": 7.48, "refractive_index_at_589_nm": 1.62, "refractive_index_at_589_nm_by_polarisation": {"at 55° from a": 1.43, "along b": 1.58, "at 33° from c": 1.83}, "birefringence_at_long_wavelengths": 0.835, "birefringence_at_589_nm": 0.405, "abbe_number": null, "onset_of_direct_absorption_at_1_per_μm_eV": 0.67, "onset_above_band_gap_eV": 0.0, "onset_of_direct_absorption_at_10_per_μm_eV": 0.79, "direct_absorption_at_589_nm_per_μm": 3.0, "efficiency_of_an_ideal_solar_cell_0.5_μm_thick_by_direct_absorption_percent": 21.8}, "structure": {"cell": {"a": 9.147, "b": 9.232, "c": 9.501, "beta": 112.25}, "sites": [["Sc", "4c", 0.25, 0.25, 0], ["Pu", "4e", 0, 0.0731, 0.25], ["Cl", "4e", 0, 0.7614, 0.25], ["Cl", "8f", 0.0729, 0.3274, 0.1212], ["Cl", "8f", 0.1997, 0.0064, 0.5575]], "relaxed_in": "r²SCAN+rVV10", "starting_structure": "a calculated one from the Alexandria database"}, "ground_state": {"method": "r²SCAN+rVV10", "program": "dft", "energy_above_hull_meV_per_atom": 94, "magnetic_order": "ferromagnetic"}, "notes_on_the_results": {"notes": ["Spin–orbit coupling takes much of r²SCAN+rVV10's gap, so this spectrum, which lacks it, may be far from the real one.", "Every transition is moved up by 0.45 eV, which makes the least direct gap 0.67 eV, as in HSE06. That is also its band gap.", "The transition across r²SCAN+rVV10's least direct gap, at the zone-boundary point k = (0, 1, 0), is weak: its Kane energy 2|p|²/m is 0.05 eV, as a mean over polarisations. No transition at that point up to 3.0 eV higher has a mean Kane energy of 1 eV.", "Some polarisation reaches 1 per μm at 0.67 eV, and at 0.89 eV all of them do, a spread of 0.22 eV. The first polarisation lies along b and the last at 29° from c, 90° apart.", "Up to 8 eV, the mean ε₂, smoothed by 0.1 eV, has peaks of 11 at 0.9 eV, 0.58 at 2.8 eV and 2.8 at 5.9 eV.", "Light of 589 nm lies above the direct gap, so the index there is the real part of a complex one, which we haven't tested and which can change fast with the wavelength. The mean index rises by 0.3417 from 656 to 486 nm, for an Abbe number of 1.8, which doesn't count, since the crystal absorbs at or near those wavelengths.", "Sunlight (AM1.5G) offers 61.1 mA/cm² above the band gap of 0.67 eV, of which a film 500 nm thick on a mirror, with no reflection at its front, absorbs 59.8. With only the radiative loss of a perfect absorber with that gap, a film's efficiency would be 21.8%. That is as uncertain as the absorption near the edge.", "The shift exceeds the gap that it corrects, so the strength of the absorption near the edge is uncertain. Where that absorption is strong, the index is uncertain too, even at long wavelengths. In a magnet one shift for all transitions is crude, and those within an ion's own shell, which colour many such crystals, are missing. With Pu, spin–orbit coupling could lower the edge by anything from almost nothing to about 1.2 eV, and no value from this spectrum is corrected for that. If p, d or f levels of Pu form a band edge, spin–orbit coupling mixes them, which can brighten a weak or forbidden transition, though not one that parity forbids, and can shrink the spread between polarisations. r²SCAN+rVV10 misplaces the f levels of Pu, so the transitions from or to them are unreliable.", "The remaining notes are on the crystal's structure and ground state.", "The ground state's moments on plutonium are the spins alone, without the orbital moments that spin–orbit coupling brings. The real moments on plutonium, and their order, may be quite different, or they may vanish."]}, "run_times": {"this_property": ["HSE06 single point with band energies, 3 runs (14 atoms, 30 k-points, bands at 5 k-points, spin-polarised): 11 to 35 min each on 16 vCPUs (Intel Xeon), summing to 70 min.", "PBEsol+U single point, 2 runs (14 atoms, 9 k-points, spin-polarised): 12 s to 1.7 min each on 4 vCPUs (Intel Xeon).", "PBEsol+U search for the lowest filling of the orbitals (14 atoms, 9 k-points, spin-polarised, light settings): 30 s on 4 vCPUs (Intel Xeon).", "r²SCAN+rVV10 single point with independent-particle optics, 2 runs (14 atoms, 128 k-points, spin-polarised): 2.1 min (1 k-point for the optics, 53 empty bands) and 32 min (101 empty bands, k·p interpolation between the k-points) on 16 vCPUs (Intel Xeon).", "Together these used 28 vCPU-hours."]}}